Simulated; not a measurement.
{"formula": "Cu2Sc2Ge4O13", "space_group": "P2_1/m", "property": "lattice thermal conductivity", "of": {"temperature_K": 600}, "method": {"name": "the phonons' Boltzmann equation with three-phonon, four-phonon and isotope scattering but none by spins, and wave-like tunnelling between branches, on forces from r²SCAN", "program": "The DFT code, phono3py 4.13 and FourPhonon 1.3, with our own scripts for the force constants", "known_error": "In our test of r²SCAN near 300 K on 7 crystals with such strongly damped phonons, it was typically a factor of 1.4 from the measured value, and mostly too low. None of those was a metal or a magnet, or held hydrogen."}, "notes": ["The conductivity is a mean over directions, for the perfect lattice as it is at 0 K, whether or not that survives to this temperature.", "The force constants were fitted to the forces in 70 randomly displaced supercells, with Born charges found by perturbation theory with PBEsol+U, on the crystal as relaxed in that, with a U of 7 eV on Cu.", "The forces are those of the antiferromagnetic state that was calculated, at 0 K. Heat that the spins carry is left out, and so is their scattering of phonons. That scattering would lower the lattice's part, above all where the spins are disordered. In our test at 300 K, MnF₂, MnO and MnTe, and NiO and Fe₂O₃ with a U, came out at 0.7 to 1.4 times their measured conductivities, but Cr₂O₃ at 3.4 times.", "The strongest bonds set the cubic forces' share, which says little of a loosely held atom.", "The carriers' medians are weighted by the heat that each mode carries, and that of the free path needn't be the product of the other two. These medians follow whichever modes still carry the heat, so more scattering can raise them.", "Branches are counted from the lowest at each wavevector.", "The phonons' mesh has 105 wavevectors, and a listed mode's share of the heat is that of all its equivalent wavevectors together. The modes nearest Γ also stand for the longer waves that the mesh misses, so their shares, and those of the lowest frequencies, depend on the mesh. The four-phonon rates are sampled at random, so the lifetime and share of a mode that is scattered mostly that way can be far off.", "Tunnelling between branches is in the conductivity, and is left out of the shares of the heat and of the medians.", "An element's sites are numbered in the order in which the structure lists them.", "The heat capacity and the diffusivity too are the vibrations' alone.", "Wavevectors q are in the reciprocal axes of the conventional cell.", "The remaining notes are on the crystal's structure and ground state.", "r²SCAN can choose the wrong magnetic order, or give one to a crystal that really has none."], "caution": "Some of these results are doubtful; see the notes after them.", "structure": {"cell": {"a": 4.909, "b": 8.733, "c": 12.343, "beta": 95.83}, "sites": [["Cu", "4f", 0.0473, 0.0028, 0.1233], ["Sc", "4f", 0.0472, 0.5607, 0.3723], ["Ge", "2e", 0.3997, 0.25, 0.4856], ["Ge", "2e", 0.5048, 0.25, 0.7682], ["Ge", "2e", 0.6052, 0.25, 0.0071], ["Ge", "2e", 0.6698, 0.25, 0.2473], ["O", "2e", 0.209, 0.25, 0.6773], ["O", "2e", 0.3595, 0.25, 0.894], ["O", "2e", 0.44, 0.25, 0.1269], ["O", "2e", 0.4513, 0.25, 0.3475], ["O", "2e", 0.7111, 0.25, 0.5671], ["O", "4f", 0.1271, 0.585, 0.7495], ["O", "4f", 0.1944, 0.5848, 0.9958], ["O", "4f", 0.21, 0.0821, 0.4959], ["O", "4f", 0.2894, 0.5871, 0.2403]], "relaxed_in": "r²SCAN", "starting_structure": "a measured one from the Crystallography Open Database"}, "values": {"conductivity_W_per_m_K": 2.1, "conductivity_by_axis_W_per_m_K": {"a": 1.7, "b": 1.9, "c": 2.7}, "isotopically_pure_conductivity_W_per_m_K": 2.1, "conductivity_in_100_nm_grains_W_per_m_K": 1.8, "conductivity_by_axis_within_one_100_nm_grain_W_per_m_K": {"a": 1.5, "b": 1.6, "c": 2.3}, "frequency_below_which_heat_is_carried_in_100_nm_grains_cm-1": {"50%": 67, "90%": 293}, "percent_of_heat_by_the_lowest_three_branches_in_100_nm_grains": 48, "lattice_thermal_diffusivity_mm2_per_s": 0.7, "isochoric_heat_capacity_MJ_per_m3_K": 3.0, "heat_carriers": {"median_free_path_nm": 20, "median_speed_km_per_s": 2.5, "median_lifetime_ps": 6.9, "percent_of_heat_capacity_that_carries_half_the_heat": 0.33}, "frequency_below_which_heat_is_carried_cm-1": {"50%": 50, "90%": 249}, "percent_of_heat_by_frequency_cm-1": {"0 to 50": 50, "50 to 100": 26, "100 to 150": 6, "150 to 200": 4, "200 to 250": 3, "250 to 300": 2, "300 to 350": 2, "350 to 400": 1, "over 400": 5}, "percent_of_heat_by_branch": {"1": 17, "2": 32, "3": 6, "4": 3, "5": 3, "6": 14, "7 to 126": 26}, "modes_that_carry_the_most_heat": [{"branch": 6, "at": "q = (0, 0, 1/3)", "equivalent_wavevectors": 2, "frequency_cm-1": 69, "speed_km_per_s": 7.0, "lifetime_ps": 7.0, "percent_of_heat": 8.2}, {"branch": 2, "at": "q = (0, 0, 1/3)", "equivalent_wavevectors": 2, "frequency_cm-1": 31, "speed_km_per_s": 3.4, "lifetime_ps": 19, "percent_of_heat": 5.2}, {"branch": 2, "at": "q = (0, 1/5, 0)", "equivalent_wavevectors": 2, "frequency_cm-1": 24, "speed_km_per_s": 3.2, "lifetime_ps": 26, "percent_of_heat": 4.8}, {"branch": 2, "at": "q = (1/7, 0, 0)", "equivalent_wavevectors": 2, "frequency_cm-1": 33, "speed_km_per_s": 3.5, "lifetime_ps": 16, "percent_of_heat": 4.7}, {"branch": 6, "at": "q = (0, 1/5, 1/3)", "equivalent_wavevectors": 4, "frequency_cm-1": 74, "speed_km_per_s": 5.2, "lifetime_ps": 3.8, "percent_of_heat": 3.8}, {"branch": 2, "at": "q = (1/7, 1/5, 0)", "equivalent_wavevectors": 4, "frequency_cm-1": 38, "speed_km_per_s": 3.1, "lifetime_ps": 10, "percent_of_heat": 3.8}, {"branch": 1, "at": "q = (1/7, 1/5, 0)", "equivalent_wavevectors": 4, "frequency_cm-1": 31, "speed_km_per_s": 2.2, "lifetime_ps": 16, "percent_of_heat": 3.2}, {"branch": 2, "at": "q = (1/7, 0, −1/3)", "equivalent_wavevectors": 2, "frequency_cm-1": 41, "speed_km_per_s": 2.9, "lifetime_ps": 17, "percent_of_heat": 3.2}], "heat_capacity_weighted_anharmonic_linewidth_percent_of_frequency": 5.5, "cubic_forces_at_classical_thermal_displacements_percent_of_harmonic": 21, "four_phonon_percent_of_heat_carrying_phonons_scattering": 25, "tunnelling_percent_of_conductivity": 40}, "ground_state": {"method": "r²SCAN", "program": "dft", "energy_above_hull_meV_per_atom": 16, "magnetic_order": "antiferromagnetic"}, "notes_on_the_results": {"notes": ["The conductivity would be 27% higher without four-phonon scattering, and unchanged in the relaxation-time approximation.", "Our own correction for the longest sound waves, which phono3py's mesh samples poorly, gives 13% of the conductivity.", "The grains' walls are taken to scatter every phonon. The conductivity in grains includes 0.84 W/(m K) of tunnelling, which was calculated again with the walls' scattering added to the modes' widths. The values by axis within one grain include tunnelling.", "Tunnelling isn't calculated again for the mean values without four-phonon scattering and with one isotope of each element, but is held at 0.84 W/(m K).", "By the fitted force constants, the lowest optical mode at Γ is 46 cm⁻¹, with 60% of its kinetic energy on Cu and 31% on O (22% on O7); and the lowest mode of the waves that double the cell, at q = (0, 0, 1/2), is 37 cm⁻¹, moving the atoms mostly along b, with 54% of its kinetic energy on Cu, 27% on O (20% on O7) and 19% on Ge (13% on Ge3). Under 40 cm⁻¹ the fit can be off by tens of cm⁻¹, and can hide a weak instability. A mode can be low because its atoms are heavy, so these shares needn't show which atom is held most loosely.", "At 600 K its phonons are strongly damped. Heat then also shifts their frequencies, which is left out, and can change the value by a third or more.", "A separate calculation of its harmonic spectrum, by frozen waves, found no imaginary mode at its own wavevectors.", "The remaining notes are on the crystal's structure and ground state.", "Without a U, the gap in r²SCAN of a compound with moments on an open d shell can be several times too narrow."]}, "run_times": {"this_property": ["Drawing of randomly displaced supercells: 7 s on 4 vCPUs (AMD EPYC).", "r²SCAN single point, 74 runs (spin-polarised): from 67 s (210 atoms, 2 k-points) to 4.3 min (210 atoms, 2×2×2 k-mesh) on 16 vCPUs, summing to 2.3 h.", "PBEsol+U single point, 3 runs (42 atoms, spin-polarised): from 18 s (20 k-points) to 58 s (72 k-points) on 16 vCPUs (AMD EPYC), summing to 94 s.", "PBEsol+U search for the lowest filling of the orbitals (42 atoms, 6 k-points, spin-polarised, light settings): 1.8 min on 4 vCPUs (AMD EPYC).", "PBEsol+U relaxation (42 atoms, 20 k-points, spin-polarised, 6 steps): 43 s on 16 vCPUs (AMD EPYC).", "PBEsol+U single point with band energies, 3 runs (42 atoms, 72 k-points, spin-polarised): from 58 s (bands at 20 k-points) to 93 s (bands at 52 k-points) on 16 vCPUs (AMD EPYC), summing to 3.6 min.", "PBEsol+U DFPT permittivity and Born charges with their ground state (42 atoms, 36 k-points, further k-points of its own for the field's response, spin-polarised): 3.0 min on 16 vCPUs (AMD EPYC).", "phono3py and FourPhonon, phonon Boltzmann transport with three-phonon scattering and randomly sampled four-phonon processes, after a fit of force constants to given forces (42 atoms, 105 three-phonon q-points): 19 min on 16 vCPUs (AMD EPYC).", "Together these used 44 vCPU-hours."]}}